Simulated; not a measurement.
{"formula": "LiMnAlO4", "space_group": "Imma", "property": "effective masses", "method": {"name": "r²SCAN+U without spin–orbit coupling or phonons, as the bare bands' conductivity masses, averaged over each edge's carriers at 300 K", "program": "The DFT code and BoltzTraP2 26.3.1"}, "notes": ["A carrier's mass is the harmonic mean over directions.", "The distance to the next band is the least at one k-point, among the states within 0.1 eV of the edge.", "The moments are held in their order, which a real crystal may have lost at 300 K. Another order, even of nearly the same energy, can halve or double a heavy mass.", "Values are capped at 50 mₑ. A heavier mass is only rough, and the interpolation's noise can make it far too light.", "These masses can depend strongly on the U, and with the same U two codes differed by a quarter in one of our tests. Real carriers in such a crystal may hop as small polarons, which are left out.", "The remaining notes are on the crystal's structure and ground state.", "In our tests on oxides, the gap in r²SCAN with a U missed measured ones by 0.5 eV on average, and was about as often too wide as too narrow.", "r²SCAN+U can choose the wrong magnetic order, or give one to a crystal that really has none."], "caution": "Some of these results are doubtful; see the notes after them.", "structure": {"cell": {"a": 5.648, "b": 5.715, "c": 8.053}, "sites": [["Li", "4e", 0, 0.25, 0.6355], ["Mn", "4a", 0, 0, 0], ["Al", "4c", 0.25, 0.25, 0.25], ["O", "8h", 0, 0.0292, 0.2353], ["O", "8i", 0.2253, 0.25, 0.0117]], "relaxed_in": "r²SCAN+U (U = 1.7 eV on Mn)", "starting_structure": "a guess, made by putting other elements into another crystal's structure, and relaxing or resizing it with learned potentials"}, "values": {"electron_mass_mₑ": 1.6, "electron_masses_by_direction_mₑ": {"along b": 1.0, "along a": 1.6, "along c": 5.0}, "electron_density_of_states_mass_mₑ": 2.7, "effective_density_of_conduction_states_at_300_K_per_cm3": 1.1e+20, "distance_to_the_next_conduction_band_of_its_spin_eV": 0.0, "hole_mass_mₑ": 4.1, "hole_masses_by_direction_mₑ": {"along b": 1.4, "along c": "over 50", "along a": "over 50"}, "hole_density_of_states_mass_mₑ": 8.9, "effective_density_of_valence_states_at_300_K_per_cm3": 6.7e+20, "distance_to_the_next_valence_band_of_its_spin_eV": 0.01}, "ground_state": {"method": "r²SCAN+U", "program": "dft", "energy_above_hull_meV_per_atom": 0, "magnetic_order": "antiferromagnetic"}, "notes_on_the_results": {"notes": ["Holes: 1.43 mₑ along b, 67 along c and 93 along a, with a harmonic mean of 4.14. Their density-of-states mass, with all bands and valleys, is 8.89 mₑ. At the edge's own wavevector, the next band of its spin lies 0.22 eV lower. Among the states within 0.1 eV of the edge, that vertical distance falls to about 0.01 eV.", "The magnetic cell is twice as large as the crystal's primitive cell. That folds the bands, so the next band can be the same one, brought from another wavevector.", "The remaining notes are on the crystal's structure and ground state.", "Learned potentials relaxed some other structures of this formula and put them higher, and DFT didn't calculate them, so one may still be lower."], "on_the_method": {"known_error": "We have no test on magnets or on bands as narrow as its holes', whose masses depend strongly on the functional and the U, and whose real carriers often hop as small polarons."}}, "run_times": {"this_property": ["r²SCAN+U single point with band energies, 7 runs (28 atoms, 150 k-points, spin-polarised): from 13 s (bands at 1 k-point) to 55 s (bands at 320 k-points) on 16 vCPUs (AMD EPYC), summing to 3.7 min.", "BoltzTraP2, band interpolation and Boltzmann transport (28 atoms, 18 bands, 775 irreducible k-points): 24 s on 4 vCPUs (Intel Xeon).", "Together these used 60 vCPU-minutes."]}}